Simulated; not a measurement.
{"formula": "Rh2AuZn9", "space_group": "P4/mmm", "property": "Bader charges", "method": {"name": "r²SCAN, with Bader's analysis of the density", "program": "our DFT code", "known_error": "In our tests on over 100 crystals, our DFT code's and VASP's mean charges of an element differed by 0.01 e in the median, and by about 0.3 e at most, in perchlorates, where our DFT code's match a calculation with all the electrons."}, "notes": ["A Bader charge is not an oxidation state: in a salt it's usually smaller, and in an alloy it also counts how the atoms share the space.", "Our own script averages the atoms' charges, and gives any maximum of the density on a bond between two like atoms of a non-metal or metalloid to those atoms.", "Electrons between the atoms, as in an electride, count as an atom's unless the density has a maximum there.", "The values leave out spin–orbit coupling."], "values": {"mean_charges_e": {"Rh": -0.68, "Au": -0.86, "Zn": 0.25}, "mean_basin_volumes_Å3": {"Rh": 17.5, "Au": 20.6, "Zn": 12.4}}, "structure": {"cell": {"a": 3.805, "c": 11.539}, "sites": [["Rh", "2g", 0, 0, 0.342], ["Au", "1a", 0, 0, 0], ["Zn", "1c", 0.5, 0.5, 0], ["Zn", "2e", 0, 0.5, 0.5], ["Zn", "2h", 0.5, 0.5, 0.3347], ["Zn", "4i", 0, 0.5, 0.1765]], "relaxed_in": "r²SCAN", "starting_structure": "a calculated one from the Alexandria database"}, "ground_state": {"method": "r²SCAN", "program": "our DFT code", "energy_above_hull_meV_per_atom": 24, "magnetic_order": "none"}, "run_times": {"this_property": ["Our DFT code, r²SCAN single point with Bader charges (12 atoms, 486 k-points): 32 s on 4 vCPUs (AMD EPYC)."]}}